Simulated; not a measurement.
{"formula": "RbGe", "space_group": "P-43n", "property": "relaxed structure and formation energy", "method": {"name": "r²SCAN", "program": "dft", "known_error": "On alloys and other crystals with few anions or none in our tests, it missed measured formation enthalpies by 0.05 eV per atom and volumes by 1.5% on average. Its competing phases and elements may have used any of our builds. Put on one zero, their energies agreed within 0.13 meV per atom in nine of ten, but about one magnetic run in fifty ended in another state."}, "notes": ["A learned potential took the relaxation's first steps, and DFT finished it. No distortion of lower symmetry was looked for, except any that an order of spins or orbitals brings, so the crystal may be unstable against one.", "The hull is built from a list of measured and predicted phases of these elements, in the same method. Most of those were relaxed by a learned potential and then loosely by DFT, which in a few left the potential's cell as it was.", "A label such as Rb1 counts that element's sites, in the structure's order.", "The formation energy is relative to bcc Rb and diamond Ge.", "The gap in r²SCAN is typically 20 to 30% too narrow, by our tests."], "structure": {"cell": {"a": 13.243}, "sites": [["Rb", "8e", 0.1667, 0.1667, 0.1667], ["Rb", "24i", 0.0649, 0.1399, 0.6635], ["Ge", "8e", 0.4316, 0.4316, 0.4316], ["Ge", "24i", 0.0629, 0.4254, 0.6825]], "relaxed_in": "r²SCAN", "before_relaxation": {"source": "a measured one from the Crystallography Open Database", "space_group": "P-43n", "cell": {"a": 13.198}, "sites": [["Rb", "8e", 0.1682, 0.1682, 0.1682], ["Rb", "24i", 0.0637, 0.1405, 0.6645], ["Ge", "8e", 0.4315, 0.4315, 0.4315], ["Ge", "24i", 0.0627, 0.4249, 0.6824]]}}, "values": {"formation_energy_eV_per_atom": -0.278, "energy_above_hull_meV_per_atom": 0, "cohesive_energy_eV_per_atom": 2.59, "band_gap_eV": 1.42, "gap_is_direct": true, "least_direct_gap_eV": 1.42, "density_g_per_cm3": 3.62, "volume_Å3_per_atom": 36.29, "magnetic_order": "none", "dimensions_of_bonding": 3, "is_polar": false, "nearest_neighbours_Å": {"Ge–Ge": 2.56, "Rb–Ge": 3.49}, "neighbours": {"Rb1": "6 Ge (3 at 3.62 and 3 at 3.79 Å) and 6 Rb (3 at 3.82 and 3 at 4.38 Å)", "Rb2": "6 Ge at 3.49 to 3.79 Å and 5 Rb at 3.82 to 4.40 Å", "Ge1": "3 Ge at 2.56 Å and 6 Rb (3 at 3.62 and 3 at 3.67 Å)", "Ge2": "3 Ge (2 at 2.56 and 1 at 2.58 Å) and 6 Rb at 3.49 to 3.79 Å"}, "lowest_mixture_of_other_formulas": [{"formula": "Rb3Ge4", "space_group": "Immm", "share_of_atoms": 0.875, "formation_energy_eV_per_atom": -0.184, "structure_is_from": "Alexandria"}, {"formula": "Rb", "share_of_atoms": 0.125}], "energy_above_that_mixture_meV_per_atom": -116}, "measured": ["Measured at an unlisted temperature: a = 13.198 Å (Zeitschrift für Kristallographie - New Crystal Structures 220, 324, 2005; COD 8102918). The relaxed volume is 1.0% larger. In the measured cell, the relaxed fractional coordinates put every atom within 0.04 Å of its measured place.", "Measured: density 3.63 g/cm³ (cubic).", "Measured: volume 35.92 Å³/atom (296 K, diffraction)."], "notes_on_the_results": {"notes": ["Another structure of this formula, one from the Materials Project in space group I4_1/acd, lies 10 meV per atom above the crystal.", "The relaxed crystal is itself among the listed phases, one from the Materials Project, and the Materials Project or the COD lists a sample in its space group.", "No moments survive from a start with parallel spins.", "The band gap is direct, at X. The valence bands are as high at M, to within 0.01 eV."]}, "run_times": {"relaxation_and_ground_state": ["The learned potential PET-MAD, first guess at the structure, which DFT may not use (64 atoms): 13 s on 4 vCPUs (AMD EPYC).", "r²SCAN single point (64 atoms, 4 k-points, spin-polarised): 24 s on 16 vCPUs (Intel Xeon).", "r²SCAN relaxation, 2 runs (64 atoms): 22 s (4 k-points, 5 steps) and 45 s (3×3×3 k-mesh, 2 steps) on 16 vCPUs (Intel Xeon).", "r²SCAN single point with band energies, 2 runs (64 atoms, 4 k-points, bands at 8 k-points): 65 s each on 16 vCPUs (Intel Xeon).", "Together these used 60 vCPU-minutes."]}}